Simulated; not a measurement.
{"formula": "SrLa3Cr4O12", "space_group": "Cm", "property": "orbital make-up of the electronic states", "method": {"name": "r²SCAN+U (U = 1 eV on Cr), with Löwdin's projections of the states", "program": "our DFT code", "known_error": "In our tests on eleven compounds of Cr to Ni, VASP's U, which acts on other orbitals than our DFT code's, gave the d states 1 to 9 points more of the valence edge, in one made the lowest empty state another band's, and moved the d states' centre up by up to 0.4 eV and the anion's p down by up to 0.6 in the five where those were compared, while another choice of orbitals often changes a share by 10 to 60% of itself."}, "notes": ["Our DFT code projects the states on free atoms' orbitals, made orthogonal by Löwdin's method, and our own script averages over energy, so counts and shares are approximate.", "A shell's centre is the mean energy of the middle 80% of its filled states, over all its element's atoms, and its marks are the means around their 10% and 90% points. Its count includes its share of the bonds, so a formally empty shell has one too.", "What a shell has below the lowest energy that is counted, as in the 2s bands of N, O and F, is left out, so its count can be short.", "Energies are from the Fermi level, and states are counted down to −12 eV. A shell may have gaps between its marks, so its centre is a mean and needn't be a level. Weight in a distant band can pull a mark far out, and the centre too.", "The U lowers the filled states of the shell that it acts on and raises the empty ones, so these figures depend on its size.", "Densities of states are of both spins, and are converged to about 5%, except beside narrow peaks and in dips. Those at the Fermi level are averaged over about 0.1 eV, so beside a steep edge they take in its tail.", "The rest of the states lies in shells that aren't named, such as most elements' outer s, or in no orbital, as between the atoms. Most metals' empty p shells aren't projected on, so their neighbours' counts and shares take in part of that weight.", "The empty d shell of Sr is projected on for the shares, and not for the counts.", "The d shells of Sr and La are wide enough to take in part of the neighbours' states, so their weight in the filled states and at the Fermi level can be too high.", "The f shell of La is empty in the free atom, so its count is mixed in from other states, and its weight in the filled states and at the Fermi level depends much on the projection.", "The remaining notes are on the crystal's structure and ground state.", "r²SCAN+U can choose the wrong magnetic order, or give one to a crystal that really has none."], "caution": "The crystal's structure or ground state is in some doubt; see the notes after the results.", "values": {"filled_shells": {"La 5d": {"electrons_per_atom": 1.1, "centre_eV": -3.71, "lower_mark_eV": -5.4, "upper_mark_eV": -1.3}, "La 4f": {"electrons_per_atom": 0.2, "centre_eV": -2.73, "lower_mark_eV": -4.8, "upper_mark_eV": -1.0}, "Cr 3d": {"electrons_per_atom": 4.1, "centre_eV": -2.78, "lower_mark_eV": -5.2, "upper_mark_eV": -0.3}, "O 2p": {"electrons_per_atom": 4.9, "centre_eV": -3.31, "lower_mark_eV": -5.3, "upper_mark_eV": -1.3}}, "states_at_the_fermi_level_per_eV_per_atom": 0.22, "mean_states_per_eV_per_atom_in_ranges_from_the_fermi_level": {"−1.5 to 0 eV": 0.41, "−0.3 to 0 eV": 0.43, "0 to 0.3 eV": 0.16, "0 to 1.5 eV": 0.033}, "shares_at_the_fermi_level_percent": {"Cr 3d": 59, "O 2p": 33, "La 5d": 3, "Sr 4d": 1, "La 4f": 1, "the rest": 4}, "states_at_the_fermi_level_per_eV_per_atom_of_its_element": {"Sr 4d": 0.029, "La 5d": 0.045, "La 4f": 0.009, "Cr 3d": 0.64, "O 2p": 0.12}}, "structure": {"cell": {"a": 7.792, "b": 7.65, "c": 7.78, "beta": 90.5}, "sites": [["Sr", "2a", 0, 0, 0], ["La", "2a", 0.0008, 0, 0.4942], ["La", "2a", 0.4947, 0, 0.4981], ["La", "2a", 0.5034, 0, 0.9945], ["Cr", "4b", 0.2491, 0.2499, 0.2462], ["Cr", "4b", 0.2489, 0.2498, 0.7487], ["O", "2a", 0.2262, 0, 0.7753], ["O", "2a", 0.2864, 0, 0.2187], ["O", "2a", 0.7161, 0, 0.2806], ["O", "2a", 0.7745, 0, 0.7094], ["O", "4b", 0.2446, 0.2829, 0.9977], ["O", "4b", 0.2488, 0.2152, 0.4974], ["O", "4b", 0.4992, 0.2182, 0.7444], ["O", "4b", 0.4989, 0.2806, 0.2554]], "relaxed_in": "r²SCAN+U (U = 1 eV on Cr)", "starting_structure": "a calculated one from the Materials Project"}, "ground_state": {"method": "r²SCAN+U", "program": "our DFT code", "energy_above_hull_meV_per_atom": 7, "magnetic_order": "antiferromagnetic"}, "notes_on_the_results": {"notes": ["Within 1.5 eV of the Fermi level the density of states, per eV and atom and averaged over about 0.1 eV, is highest (0.77) at −0.35 eV. It stays above half of that from −0.88 to −0.12 eV. Within 1.5 eV of the Fermi level it is lowest (0.000) at +1.30 eV.", "The remaining notes are on the crystal's structure and ground state.", "The crystal's relaxation began in space group P1 with 20 atoms in the primitive cell, and ended within 0.03 Å of the higher symmetry of space group Cm.", "The electrons with a U may settle in several states, and this is the lowest that a search found in this cell.", "The ground state's Fermi level lies about 0.3 eV below a gap of about 2.0 eV, with 2 holes between them for every 40 atoms. A functional without exact exchange, or a high symmetry, can spread out a carrier that the real crystal traps.", "The crystal comes out as a metal with its U, which suits insulators: a U favours moments, and an order of charges or orbitals that would open a gap can be missed."]}, "run_times": {"this_property": ["Our DFT code, r²SCAN+U single point with density of states, 2 runs (40 atoms, 5×5×5 k-mesh, 9×9×9 k-mesh for the density of states, spin-polarised): 18 to 19 min each on 16 vCPUs (AMD EPYC).", "Of these, the runs added for the analysis of the shells (methods run: r²SCAN+U) used 4.9 vCPU-hours.", "Of these, the runs added for the analysis of the Fermi level (methods run: r²SCAN+U) used 5.1 vCPU-hours.", "A calculation may also rest on runs that weren't added for it."]}}